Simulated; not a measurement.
{"formula": "CoC2O4·2H2O", "space_group": "C2/c", "property": "lattice thermal conductivity", "of": {"temperature_K": 600}, "method": {"name": "the phonons' Boltzmann equation by relaxation times, with three-phonon and isotope scattering but none by spins, and wave-like tunnelling between branches, on forces from r²SCAN+U+rVV10", "program": "The DFT code and phono3py 4.13, with our own scripts for the force constants", "known_error": "In our tests near 300 K, some in PBEsol, crystals that were too anharmonic for this method or had imaginary modes came out at 0.3 to 4 times the measured value."}, "notes": ["Hydrogen's zero-point motion is large, and its effect on the force constants is left out. An element's sites are numbered in the order in which the structure lists them.", "Wavevectors q are in the reciprocal axes of the conventional cell.", "The remaining notes are on the crystal's structure and ground state.", "In our tests on oxides, the gap in r²SCAN with a U missed measured ones by 0.5 eV on average, and was about as often too wide as too narrow.", "r²SCAN+U+rVV10 can choose the wrong magnetic order, or give one to a crystal that really has none."], "caution": "Some of these results are doubtful; see the notes after them.", "structure": {"cell": {"a": 11.061, "b": 5.441, "c": 9.382, "beta": 124.47}, "sites": [["Co", "4e", 0, 0.0605, 0.25], ["H", "8f", 0.1681, 0.1531, 0.1434], ["H", "8f", 0.2307, 0.3784, 0.6522], ["C", "8f", 0.0511, 0.4382, 0.8505], ["O", "8f", 0.0885, 0.3565, 0.4247], ["O", "8f", 0.0888, 0.2327, 0.9235], ["O", "8f", 0.1837, 0.0559, 0.2403]], "relaxed_in": "r²SCAN+U+rVV10 (U = 2.3 eV on Co)", "starting_structure": "a measured one from the Crystallography Open Database"}, "values": {"conductivity_W_per_m_K": null}, "ground_state": {"method": "r²SCAN+U+rVV10", "program": "dft", "energy_above_hull_meV_per_atom": 41, "magnetic_order": "antiferromagnetic"}, "notes_on_the_results": {"notes": ["Those differ slightly, which adds to the error of any difference between the runs, and can by itself fail a check.", "The conductivity isn't settled, since the fitted force constants give imaginary phonons, among them a long sound wave of 9i cm⁻¹ at q = (0, 1/7, 0) (in the Brillouin zone of C2/c), moving the atoms mostly along a, with 52% of its kinetic energy on O (18% on O3 and 17% on O1), 34% on Co and 12% on C, which may be the fit's error or a real instability.", "With the imaginary modes simply left out, phono3py gives 2.6 W/(m K) at 600 K, as a mean over directions, with principal values from 1.1 to 4.4. That is by relaxation times and tunnelling, and without four-phonon scattering. It may be far off, and counts as no value. In our test in DFT, five real crystals with modes of up to 110i cm⁻¹ came out at 0.3 to 1.9 times their measured conductivities.", "The forces are those of the antiferromagnetic state that was calculated, at 0 K. Its spins or orbitals then have less symmetry than the crystal, so the fit averages the force constants over their domains, and misses the harmonic forces by 1.9%. Heat that the spins carry is left out, and so is their scattering of phonons. That scattering would lower the lattice's part, above all where the spins are disordered. In our test at 300 K, MnF₂, MnO and MnTe, and NiO and Fe₂O₃ with a U, came out at 0.7 to 1.4 times their measured conductivities, but Cr₂O₃ at 3.4 times.", "A separate calculation of its harmonic spectrum, by frozen waves, found no imaginary mode at its own wavevectors.", "The remaining notes are on the crystal's structure and ground state.", "Its volume ends 6% smaller than in the measured structure from which it began. The calculation leaves out thermal and zero-point expansion."]}, "run_times": {"this_property": ["Drawing of randomly displaced supercells: 6 s on 4 vCPUs (AMD EPYC).", "r²SCAN+U+rVV10 single point, 36 runs (spin-polarised): from 62 s (156 atoms, 4 k-points) to 16 min (260 atoms, 4 k-points) on 16 vCPUs (AMD EPYC), summing to 3.1 h.", "r²SCAN+U+rVV10 single point, with its SCF unconverged, 4 runs (4 k-points, spin-polarised): from 15 min (156 atoms) to 28 min (208 atoms) on 16 vCPUs (AMD EPYC), summing to 75 min.", "r²SCAN+U+rVV10 single point, 4 runs (4 k-points, spin-polarised): from 23 min (156 atoms) to 35 min (208 atoms) on 32 vCPUs (AMD EPYC), summing to 1.9 h.", "PBEsol+U single point, 2 runs (52 atoms, 24 k-points, spin-polarised): 20 to 34 s each on 16 vCPUs (AMD EPYC).", "PBEsol+U search for the lowest filling of the orbitals (52 atoms, 6 k-points, spin-polarised, light settings): 6.9 min on 4 vCPUs (AMD EPYC).", "PBEsol+U relaxation, 3 runs (52 atoms, spin-polarised): from 60 s (24 k-points, 2 steps) to 3.9 min (84 k-points, 2 steps) on 16 vCPUs (AMD EPYC), summing to 7.5 min.", "PBEsol+U single point with band energies, 2 runs (52 atoms, 84 k-points, spin-polarised): 1.7 min (bands at 37 k-points) and 2.5 min (bands at 107 k-points) on 16 vCPUs (AMD EPYC).", "PBEsol+U DFPT permittivity and Born charges with their ground state (52 atoms, 36 k-points, 4×4×4 k-mesh for the field's response in a reduced basis, spin-polarised): 13 min on 16 vCPUs (AMD EPYC).", "phono3py, harmonic phonons, after a fit of force constants to given forces (26 atoms, 210 q-points): 4.7 min on 16 vCPUs (AMD EPYC).", "phono3py, phonon Boltzmann transport by relaxation times with three-phonon scattering, after a fit of force constants to given forces (26 atoms, 210 q-points): 7.5 min on 16 vCPUs (AMD EPYC).", "Together these used 143 vCPU-hours."]}}